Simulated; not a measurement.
{"formula": "KPdAs", "space_group": "C2/m", "property": "relaxed structure and formation energy", "method": {"name": "r²SCAN+rVV10", "program": "dft"}, "notes": ["A learned potential took the relaxation's first steps, and DFT finished it. No distortion of lower symmetry was looked for, except any that an order of spins or orbitals brings, so the crystal may be unstable against one.", "The hull is built from a list of measured and predicted phases of these elements, in the same method. Most of those were relaxed by a learned potential and then loosely by DFT, which in a few left the potential's cell as it was.", "In our tests the cohesive energies of 22 transition metals missed by 0.4 eV per atom on average, and a compound carries its elements' errors in proportion.", "The states at the Fermi level are averaged over about 0.1 eV.", "The formation energy is relative to bcc K, fcc Pd (ferromagnetic in r²SCAN+rVV10, unlike the real metal; the moments lower that metal by about 10 meV per Pd atom) and grey As.", "Our list of phases has no other structure of this formula, so none was compared."], "structure": {"cell": {"a": 10.974, "b": 4.42, "c": 7.868, "beta": 127.74}, "sites": [["K", "4i", 0.0685, 0, 0.3522], ["Pd", "4i", 0.2431, 0, 0.099], ["As", "4i", 0.3498, 0, 0.8938]], "relaxed_in": "r²SCAN+rVV10", "before_relaxation": {"source": "a calculated one from the Alexandria database", "space_group": "C2/m", "cell": {"a": 11.158, "b": 4.49, "c": 8.028, "beta": 127.59}, "sites": [["K", "4i", 0.0689, 0, 0.3498], ["Pd", "4i", 0.2436, 0, 0.1006], ["As", "4i", 0.3495, 0, 0.8973]]}}, "values": {"formation_energy_eV_per_atom": -0.497, "energy_above_hull_meV_per_atom": 36, "cohesive_energy_eV_per_atom": 3.31, "band_gap_eV": 0.0, "states_at_fermi_level_per_eV_per_atom": 0.45, "unenhanced_sommerfeld_coefficient_mJ_per_K2_per_mol_of_atoms": 1.05, "density_g_per_cm3": 4.85, "volume_Å3_per_atom": 25.15, "magnetic_order": "none", "dimensions_of_bonding": 3, "is_polar": false, "nearest_neighbours_Å": {"Pd–As": 2.45, "K–Pd": 3.07}, "neighbours": {"K": "4 Pd (1 at 3.07, 1 at 3.51 and 2 at 3.59 Å), 6 As (3 at 3.40, 2 at 3.61 and 1 at 3.73 Å) and 3 K (1 at 3.46 and 2 at 3.85 Å)", "Pd": "3 As (2 at 2.45 and 1 at 2.51 Å), 2 Pd at 2.76 Å and 4 K (1 at 3.07, 1 at 3.51 and 2 at 3.59 Å)", "As": "3 Pd (2 at 2.45 and 1 at 2.51 Å), 1 As at 2.63 Å and 5 K (3 at 3.40 and 2 at 3.61 Å)"}, "lowest_mixture_of_other_formulas": [{"formula": "K2PdAs2", "space_group": "Cmcm", "share_of_atoms": 0.556, "formation_energy_eV_per_atom": -0.611, "structure_is_from": "the Materials Project"}, {"formula": "K3Pd3As2", "space_group": "R-3m", "share_of_atoms": 0.296, "formation_energy_eV_per_atom": -0.466, "structure_is_from": "OQMD"}, {"formula": "Pd3As", "space_group": "I-4", "share_of_atoms": 0.148, "formation_energy_eV_per_atom": -0.377, "structure_is_from": "the Materials Project"}], "energy_above_that_mixture_meV_per_atom": 36}, "notes_on_the_results": {"notes": ["Through its 3 As, Pd shares edges with 2 Pd, and corners with 2 Pd (Pd–As–Pd 129°). That count leaves out K.", "The relaxed crystal is itself among the listed phases, one from Alexandria.", "No lower state came from starting with parallel spins."], "on_the_method": {"known_error": "On compounds with a large volume per atom in our tests, it missed measured formation enthalpies by 0.06 eV per atom and volumes by 1.7% on average. Its competing phases and elements may have used any of our builds. Put on one zero, their energies agreed within 0.13 meV per atom in nine of ten, but about one magnetic run in fifty ended in another state."}}, "run_times": {"relaxation_and_ground_state": ["The learned potential PET-MAD, first guess at the structure, which DFT may not use (6 atoms): 14 s on 4 vCPUs (Intel Xeon).", "r²SCAN+rVV10 single point, 2 runs (6 atoms): 5 s (240 k-points, light settings) and 6 s (60 k-points, spin-polarised) on 4 vCPUs (AMD EPYC).", "r²SCAN+rVV10 single point, 3 runs (6 atoms): from 7 s to 24 s (both of those: 240 k-points, spin-polarised, light settings) on 16 vCPUs (Intel Xeon), summing to 38 s.", "r²SCAN+rVV10 relaxation (6 atoms, 288 k-points, 6 steps): 5 s on 16 vCPUs (AMD EPYC).", "r²SCAN+rVV10 single point with band energies (6 atoms, 300 k-points, bands at 396 k-points): 4 s on 16 vCPUs (AMD EPYC).", "Together these used 14 vCPU-minutes."]}}